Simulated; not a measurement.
{"formula": "Cs2CuICl6", "space_group": "I4/mmm", "property": "band gap", "method": {"name": "HSE06, without phonons or spin–orbit coupling, but for the values that name the coupling", "program": "dft", "known_error": "In our tests on 80 compounds of Cu or Ag, HSE06 missed the measured gap by 0.35 eV on average, and was usually too narrow."}, "notes": ["The change that spin–orbit coupling makes to the gap is from HSE06 made self-consistent with it.", "Coordinates of k are in the reciprocal axes of the conventional cell.", "The remaining notes are on the crystal's structure and ground state.", "The ground state's two gaps alone don't show whether spin–orbit coupling has inverted the bands."], "values": {"band_gap_eV": 0.73, "gap_type": "indirect", "valence_top_at": "zone-boundary point k = (0.5, 0.5, 0)", "conduction_bottom_at": "zone-boundary point k = (0, 0, 1)", "least_direct_gap_eV": 0.8, "least_direct_gap_at": "zone-boundary point k = (0.5, 0.5, 0)", "band_gap_with_spin_orbit_eV": 0.53, "least_direct_gap_with_spin_orbit_eV": 0.59}, "structure": {"cell": {"a": 7.612, "c": 10.676}, "sites": [["Cs", "4d", 0, 0.5, 0.25], ["Cu", "2a", 0, 0, 0], ["I", "2b", 0, 0, 0.5], ["Cl", "4e", 0, 0, 0.2638], ["Cl", "8h", 0.2051, 0.2051, 0]], "relaxed_in": "r²SCAN+rVV10", "starting_structure": "a calculated one from the Alexandria database"}, "ground_state": {"method": "r²SCAN+rVV10", "program": "dft", "energy_above_hull_meV_per_atom": 32, "band_gap_eV": 0.34, "band_gap_with_spin_orbit_eV": 0.2, "magnetic_order": "none"}, "run_times": {"this_property": ["HSE06 single point with band energies, 2 runs (10 atoms, bands at 5 k-points): 14 s (75 k-points) and 14 s (3×3×3 k-mesh) on 16 vCPUs.", "HSE06 single point, 2 runs (10 atoms): 11 s (75 k-points) and 11 s (3×3×3 k-mesh) on 16 vCPUs.", "HSE06+SOC single point with band energies, 2 runs (10 atoms, 75 k-points, bands at 3 k-points): 65 to 70 s each on 32 vCPUs (AMD EPYC).", "Together these used 85 vCPU-minutes."]}}